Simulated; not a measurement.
{"formula": "Ba4CaNb3O12", "space_group": "Im-3m", "property": "orbital make-up of the electronic states", "method": {"name": "r²SCAN, with Löwdin's projections of the states", "program": "our DFT code", "known_error": "In our tests on 61 crystals, our DFT code and VASP agreed within 0.05 eV on a centre and 1 point on a share nine times in ten, but another choice of orbitals often changes a share by 10 to 60% of itself, and typically moves a centre by 0.1 eV, or by 0.3 for an early metal's d and 0.7 for a metal's p."}, "notes": ["Our DFT code projects the states on free atoms' orbitals, made orthogonal by Löwdin's method, and our own script averages over energy, so counts and shares are approximate.", "A shell's centre is the mean energy of the middle 80% of its filled states, over all its element's atoms, and its marks are the means around their 10% and 90% points. Its count includes its share of the bonds, so a formally empty shell has one too.", "What a shell has below the lowest energy that is counted, as in the 2s bands of N, O and F, is left out, so its count can be short.", "Energies are from the Fermi level, and states are counted down to −12 eV, or −17 for Ba 5p. A shell may have gaps between its marks, so its centre is a mean and needn't be a level. Weight in a distant band can pull a mark far out, and the centre too.", "Densities of states are of both spins, and are converged to about 5%, except beside narrow peaks and in dips. Those at the Fermi level are averaged over about 0.1 eV, so beside a steep edge they take in its tail.", "The rest of the states lies in shells that aren't named, such as most elements' outer s, or in no orbital, as between the atoms. Most metals' empty p shells aren't projected on, so their neighbours' counts and shares take in part of that weight.", "The empty d shells of Ba and Ca are projected on for the shares, and not for the counts.", "The d shells of Ba and Ca are wide enough to take in part of the neighbours' states, so their weight at the Fermi level can be too high.", "These states are calculated without spin–orbit coupling, which would split Ba 5p.", "The remaining notes are on the crystal's structure and ground state.", "Without a U, r²SCAN can turn an insulating oxide or halide with moments into a metal.", "r²SCAN can give a metal moments that are too large, or that the real one lacks, and can choose the wrong order."], "caution": "The crystal's structure or ground state is in some doubt; see the notes after the results.", "values": {"filled_shells": {"Ba 5p": {"electrons_per_atom": 5.9, "centre_eV": -13.86, "lower_mark_eV": -14.1, "upper_mark_eV": -12.9}, "Nb 4d": {"electrons_per_atom": 2.7, "centre_eV": -6.25, "lower_mark_eV": -7.6, "upper_mark_eV": -2.5}, "O 2p": {"electrons_per_atom": 5.0, "centre_eV": -5.08, "lower_mark_eV": -6.9, "upper_mark_eV": -3.7}}, "states_at_the_fermi_level_per_eV_per_atom": 0.24, "mean_states_per_eV_per_atom_in_ranges_from_the_fermi_level": {"−1.5 to 0 eV": 0.033, "−0.3 to 0 eV": 0.15, "0 to 0.3 eV": 0.41, "0 to 1.5 eV": 0.36}, "shares_at_the_fermi_level_percent": {"Nb 4d": 74, "O 2p": 17, "Ba 5d": 4, "Ca 3d": 2, "the rest": 2}, "states_at_the_fermi_level_per_eV_per_atom_of_its_element": {"Ba 5d": 0.052, "Ca 3d": 0.12, "Nb 4d": 1.21, "O 2p": 0.071}}, "structure": {"cell": {"a": 8.328}, "sites": [["Ba", "8c", 0.25, 0.25, 0.25], ["Ca", "2a", 0, 0, 0], ["Nb", "6b", 0, 0.5, 0.5], ["O", "12d", 0.25, 0, 0.5], ["O", "12e", 0.2687, 0, 0]], "relaxed_in": "r²SCAN", "starting_structure": "a calculated one from the Alexandria database"}, "ground_state": {"method": "r²SCAN", "program": "our DFT code", "energy_above_hull_meV_per_atom": 35, "magnetic_order": "ferromagnetic", "kind_of_order_is_decided_in_this_method": false}, "notes_on_the_results": {"notes": ["Within 1.5 eV of the Fermi level the density of states, per eV and atom and averaged over about 0.1 eV, is highest (0.89) at the upper end of that range. Unaveraged, it is under 0.002, as in a gap or a very light band, from about −3.38 to −0.43 eV.", "The remaining notes are on the crystal's structure and ground state.", "The magnetic order is undecided, since the lowest states are too close to rank with confidence.", "The ground state's Fermi level lies about 0.4 eV above a gap of about 3.0 eV, with 1 electron between them for every 20 atoms. A functional without exact exchange, or a high symmetry, can spread out a carrier that the real crystal traps."]}, "run_times": {"this_property": ["Our DFT code, r²SCAN single point with density of states, 2 runs (20 atoms, 6×6×6 k-mesh, 11×11×11 k-mesh for the density of states, spin-polarised): 37 to 38 s each on 16 vCPUs (AMD EPYC).", "Of these, the runs added for the analysis of the shells (methods run: r²SCAN) used 9.9 vCPU-minutes.", "Of these, the runs added for the analysis of the Fermi level (methods run: r²SCAN) used 10 vCPU-minutes.", "A calculation may also rest on runs that weren't added for it."]}}